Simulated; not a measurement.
{"formula": "Cs3SmP2S8", "space_group": "P2_1/c", "property": "band gap under pressure", "method": {"name": "r²SCAN+rVV10, from cells of slightly less and more volume with the shape and atoms relaxed, at 0 K", "program": "our DFT code", "known_error": "In our tests of r²SCAN on nine mostly stiff crystals without moments, the gap's dE/d ln V was on average 1.0 eV from the measured one and its dE/dP 7 meV per GPa, though a soft crystal's error per GPa can be many times that; none of those tests used our PAW files with 4f in the core."}, "notes": ["With 4f held in the core, the band edges are those of the other electrons, and the real crystal may have a 4f level between them.", "The remaining notes are on the crystal's structure and ground state.", "Sm is calculated as trivalent, with its 4f electrons held in the core, so their moment and levels are left out. Its PAW file is pslibrary's, regenerated with an added f projector that was set by agreement with VASP.", "Sm's empty 4f level may really lie below the conduction band, and narrow the gap.", "The gap in r²SCAN+rVV10 is usually too narrow, unless a real 4f level lies inside it."], "structure": {"cell": {"a": 15.267, "b": 6.894, "c": 19.723, "beta": 130.1}, "sites": [["Cs", "4e", 0.055, 0.2455, 0.1047], ["Cs", "4e", 0.1573, 0.2391, 0.3786], ["Cs", "4e", 0.4207, 0.7457, 0.5242], ["Sm", "4e", 0.3508, 0.7329, 0.7278], ["P", "4e", 0.1894, 0.7421, 0.2741], ["P", "4e", 0.3448, 0.2266, 0.1265], ["S", "4e", 0.0875, 0.7469, 0.1389], ["S", "4e", 0.1128, 0.736, 0.327], ["S", "4e", 0.2383, 0.5089, 0.5684], ["S", "4e", 0.2493, 0.0279, 0.5906], ["S", "4e", 0.2897, 0.5126, 0.8138], ["S", "4e", 0.2943, 0.5063, 0.3116], ["S", "4e", 0.4437, 0.2503, 0.5908], ["S", "4e", 0.4557, 0.1675, 0.2601]], "relaxed_in": "r²SCAN+rVV10", "starting_structure": "a calculated one from the Materials Project"}, "values": {"gap_slope_with_pressure_meV_per_GPa": -52.2, "gap_slope_with_log_volume_eV": 1.12, "least_direct_gap_slope_with_log_volume_eV": 1.13, "hydrostatic_bulk_modulus_GPa": 21.5}, "ground_state": {"method": "r²SCAN+rVV10", "program": "our DFT code", "energy_above_hull_meV_per_atom": 0, "band_gap_eV": 2.49, "magnetic_order_without_4f_moments": "none"}, "notes_on_the_results": {"notes": ["With 2% less and more volume (steps of 0.02 in ln V), and the shape and atoms relaxed, the pressure changes by +0.46 and −0.40 GPa, which is a bulk modulus of 21.5 GPa. Each 1% of volume changes a by 0.32%, b by 0.28% and c by 0.33%, and the angles too.", "The r²SCAN+rVV10 gap changes by −22 meV when squeezed and by +23 meV when stretched, so dE/d ln V is 1.12 eV and dE/dP is −52.2 meV per GPa.", "The least direct gap changes by −22 meV when squeezed and by +24 meV when stretched, so its dE/d ln V is 1.13 eV and its dE/dP is −52.7 meV per GPa."]}, "run_times": {"this_property": ["Our DFT code, r²SCAN+rVV10 relaxation in a fixed cell, 7 runs (56 atoms, 30 k-points): from 29 s (1 step) to 3.9 min (6 steps) on 16 vCPUs, summing to 13 min.", "Our DFT code, r²SCAN+rVV10 single point with band energies, 3 runs (56 atoms, 8 k-points): from 33 s (bands at 17 k-points) to 60 s (bands at 33 k-points) on 16 vCPUs (Intel Xeon), summing to 2.5 min.", "Together these used 4.1 vCPU-hours."]}}